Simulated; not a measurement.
{"formula": "Ta14NbIr", "space_group": "Cmmm", "property": "optical response and colour of a metal", "method": {"name": "r²SCAN", "program": "dft", "known_error": "In our tests on 21 metals, its reflectance near 633 nm missed the measured one by 4 percentage points in the median, but by 19 to 28 in copper, TiN and AuAl₂, and in an earlier test by 38 in VN."}, "notes": ["The spectrum is that of independent particles, without local fields or spin–orbit coupling. The free electrons' damping isn't calculated, but taken as 0.1 eV. The transitions between bands are smeared by 0.1 eV, and their lifetimes, which would smooth peaks and dips, are left out.", "A reflectance is a flat surface's at normal incidence, and the colour is that of its mirror reflection in daylight. They and ε are means over polarisations. The film is free-standing and has that mean ε, and the sunlight is AM1.5G. The sphere is far smaller than the wavelength, and a value for a range is a mean over photon energy.", "The lowest plasmon is taken as the first energy at which ε₁ rises through zero with an ε₂ under 2, or under 5 if that zero is sharp. The strongest peak of energy loss can lie far higher. Over 8 eV ε₁ often grazes zero, so the plasmon can be many eV wide, and another zero could have counted. Its energy hasn't been tested against measurement."], "structure": {"cell": {"a": 6.558, "b": 9.298, "c": 9.279}, "sites": [["Ta", "2a", 0, 0, 0], ["Ta", "2b", 0.5, 0, 0], ["Ta", "4e", 0.25, 0.25, 0], ["Ta", "4f", 0.25, 0.25, 0.5], ["Ta", "8n", 0, 0.251, 0.2482], ["Ta", "8o", 0.2496, 0, 0.2559], ["Nb", "2c", 0.5, 0, 0.5], ["Ir", "2d", 0, 0, 0.5]], "relaxed_in": "r²SCAN", "starting_structure": "a calculated one from the Alexandria database"}, "values": {"unscreened_plasma_energy_of_free_electrons_eV": 5.5, "least_unscreened_plasma_energy_over_polarisations_eV": 4.35, "polarisation_of_plasmon_and_onset": "along a", "lowest_plasmon_eV": 22.35, "interband_onset_eV": null, "reflectance_percent": {"450 nm": 50, "550 nm": 53, "633 nm": 55, "650 nm": 56}, "permittivity_at_633_nm": {"ε1": -3.3, "ε2": 17}, "interband_ε2": {"0.5 eV": 118, "0.75 eV": 41, "1 eV": 22, "1.25 eV": 19, "1.5 eV": 19, "2 eV": 16, "3 eV": 16, "5 eV": 14}, "plasmonic_quality_−ε1/ε2_at_633_nm": 0.2, "colour_CIELAB": {"L*": 78, "a*": 1, "b*": 3, "C*": 3}, "sunlight_absorbed_by_an_opaque_piece_percent": 34, "daylight_through_a_10_nm_film_percent": 25, "width_of_hyperbolic_range_eV": 0.0, "absorption_of_a_small_sphere_in_water_um2_per_um3": {"400 to 700 nm": 15, "700 to 1350 nm": 4.8}, "mean_interband_ε2_from_800_to_2500_nm": 34}, "ground_state": {"method": "r²SCAN", "program": "dft", "energy_above_hull_meV_per_atom": 16, "magnetic_order": "none"}, "notes_on_the_results": {"notes": ["The free electrons' plasma energy is 5.50 eV (6.8 along a, 5.1 along b and 4.3 along c). The plasmon is given for light polarised along a, where the crystal conducts best. That polarisation's ε₁ first rises through zero at 2.71 eV, but with an ε₂ of 16 that is too damped to count as a plasmon. The lowest zero that is sharp, or has little loss, is the plasmon at 22.35 eV.", "Up to 8 eV, the mean ε₂ of the transitions between bands has a local peak of 19 at 5.6 eV. For light polarised along a, the ε₂ of the transitions between bands is already over 1 at 0.3 eV, the lowest energy that is looked at, so no onset is given. A clear window, in which it stays under 1 just above the plasmon, is looked for only where the plasmon lies under 5 eV.", "At 633 nm, depending on the polarisation, it reflects 56% along a, 55% along b and 54% along c, a contrast of 3 points by the unrounded values.", "The absorption of a small sphere of it in water has no strong, clear peak between 0.5 and 5 eV, but rises to 32 μm² per μm³ by 5 eV. The sphere's plasmon needs ε₁ near −3.5 and a small ε₂.", "From 2.45 eV to 2.70 eV, ε₁ is negative for one polarisation and positive for another, and that is the widest of several such stretches. But to count as hyperbolic it has to be larger in size than ε₂ in both, and no such range is 0.05 eV wide. Within that stretch it comes nearest at 2.52 eV, where ε is −0.50 + 17i along a, 0.22 + 16i along b and 0.49 + 16i along c."]}, "run_times": {"this_property": ["r²SCAN single point with independent-particle optics (16 atoms, 240 k-points, 120-point k-mesh for the optics, 273 bands, k·p interpolation between the k-points): 92 s on 16 vCPUs (AMD EPYC)."]}}